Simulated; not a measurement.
{"series": "O on Se's site in different crystals", "what_changes": "the host, in order of its band gap", "about": "These values are gathered from the members' own records, and the series may have further members that aren't given here. A pair of members is compared in the methods that have both. The methods disagree on it if two put it in opposite orders, each by more than any stated margin, and it's otherwise too close to tell if one is within that margin. Signs are counted likewise. A percentage is null where the mean size is within the margin. Agreement between methods doesn't show that they're right.", "quantities": [{"quantity": "the acceptor level, at which it turns negative, in eV above the valence-band top", "methods_and_checks": ["Each member is one guest atom in a supercell at one k-point, corrected for the cell's size, and usually by a larger cell in r²SCAN, which in narrow gaps has four. With VASP its structures were searched for in PBEsol and relaxed in r²SCAN, with rVV10 where that is named. The hybrids HSE06 and DD-RSH-CAM, in our DFT code, start mainly from those and from each other's, and r²SCAN's levels are set against HSE06's band edges, so the three aren't independent. Spin–orbit coupling is left out. Where an element has several sites, members may be on different ones. A value that isn't settled is left out, and the members' own records have further doubts. On 104 measured levels r²SCAN was 14% of the gap off on average, which passed our mark. It missed on 3d metals on a site and in Ge. On 105 measured levels HSE06 was 13% of the gap off on average, which passed our mark. It missed on 3d metals on a site, on interstitials and in Ge. On 98 measured levels DD-RSH-CAM was 16% of the gap off on average, which passed our mark. It missed on 3d metals on a site, on interstitials, in Ge, on single acceptors, on interstitial hydrogen and on 3d metals. The tests of the method as it's run here weren't blind: the calculation, and our rules for which values count, were refined after results on those cases had been seen, though nothing was fitted to them. In earlier blind tests against measurement, all three passed our mark on hydrogen and missed it on single donors, and r²SCAN passed it on 3d metals and missed it on single acceptors. A level in the gap is never negative, so the tally of signs says nothing here."], "members": [{"member": "PbSe (Fm-3m)", "note": "None was found in each method."}, {"member": "Bi2Se3 (R-3m)", "note": "None was found in each method."}, {"member": "As2Se3 (C2/m)", "note": "It is (0/−2) in each method.", "r²SCAN+rVV10": 0.67, "HSE06": 0.68, "DD-RSH-CAM": 0.68}, {"member": "InSe (R3m)", "note": "None was found in each method."}, {"member": "MoSe2 (P6_3/mmc)", "note": "None was found in each method."}, {"member": "GeSe (Pnma)", "note": "It is (0/−2) in r²SCAN+rVV10. None was found in HSE06 and DD-RSH-CAM.", "r²SCAN+rVV10": 1.34}, {"member": "CdSe (P6_3mc)", "note": "None was found in each method."}, {"member": "Ge4Se3S (P-1)", "note": "It is (0/−2) in HSE06 and DD-RSH-CAM. None is counted, though there may be one, in r²SCAN+rVV10.", "HSE06": 1.42, "DD-RSH-CAM": 1.37}, {"member": "Sb2Se3 (Pnma)", "note": "None was found in each method."}, {"member": "WSe2 (P6_3/mmc)", "note": "None was found in each method."}, {"member": "Ge4SeS3 (P-1)", "note": "It is (0/−2) in r²SCAN+rVV10. None was found in HSE06 and DD-RSH-CAM.", "r²SCAN+rVV10": 1.57}, {"member": "As2Se3 (P2_1/c)", "note": "It is (0/−2) in r²SCAN+rVV10. None was found in HSE06 and DD-RSH-CAM. It has no larger supercell.", "r²SCAN+rVV10": 1.95}, {"member": "GeSe2 (I-42d)", "note": "It is (0/−2) in each method.", "r²SCAN+rVV10": 2.07, "HSE06": 2.26, "DD-RSH-CAM": 2.54}, {"member": "GeAsSe (Pnna)", "note": "It is (0/−2) in r²SCAN+rVV10. It isn't settled in HSE06 and DD-RSH-CAM.", "r²SCAN+rVV10": 2.17}, {"member": "ZnSe (F-43m)", "note": "None was found in each method."}, {"member": "MgZn7Se8 (F-43m)", "note": "None was found in each method."}, {"member": "MgZn3Se4 (P-43m)", "note": "None was found in each method."}, {"member": "Zn4SeS3 (P-43m)", "note": "None was found in each method."}, {"member": "MgZnSe2 (P-4m2)", "note": "None was found in r²SCAN+rVV10 and HSE06. None is counted, though there may be one, in DD-RSH-CAM."}], "agreement": {"margin": 0.05, "all methods": {"on_each_member's_sign": {"agree": 3, "disagree": 0}, "on_each_pair's_order": {"agree": 3, "disagree": 0}}, "HSE06 against r²SCAN+rVV10": {"on_each_member's_sign": {"agree": 2, "disagree": 0}, "on_each_pair's_order": {"agree": 1, "disagree": 0}, "mean_difference": 0.1, "mean_absolute_difference_as_percent_of_the_mean_size": 7.3, "mean_absolute_difference_in_changes_between_members_as_percent_of_their_mean_size": 12.9}, "DD-RSH-CAM against r²SCAN+rVV10": {"on_each_member's_sign": {"agree": 2, "disagree": 0}, "on_each_pair's_order": {"agree": 1, "disagree": 0}, "mean_difference": 0.24, "mean_absolute_difference_as_percent_of_the_mean_size": 17.5, "mean_absolute_difference_in_changes_between_members_as_percent_of_their_mean_size": 32.9}}}, {"quantity": "formation energy from the elements at 0 K, with the Fermi level in mid-gap, in eV", "methods_and_checks": ["The guest comes from its element at 0 K, and any atom that it replaces returns to its own, so no compound limits their chemical potentials. The Fermi level is in the middle of HSE06's gap, and each method has its own lowest charge there. The elements have r²SCAN's structures and magnetic orders in each method, but for weak moments and moves worth under 0.05 eV, and any change that r²SCAN found in a larger supercell is added in each. Unless it's noted otherwise, the r²SCAN and rev-vdW-DF2 values are VASP's, shifted by our DFT code's difference from it on single points in r²SCAN. The HSE06 value comes from the same code and supercells as its levels, with no dispersion forces. The rev-vdW-DF2 value comes from single points in VASP on r²SCAN's structures and spins, at each charge within 0.5 eV of the lowest in r²SCAN. HSE06's and rev-vdW-DF2's formation energies haven't been checked against measurements."], "members": [{"member": "PbSe (Fm-3m)", "r²SCAN+rVV10": -0.23, "HSE06": -0.06, "rev-vdW-DF2": -0.37}, {"member": "Bi2Se3 (R-3m)", "r²SCAN+rVV10": -0.64, "HSE06": -0.46, "rev-vdW-DF2": -0.81}, {"member": "As2Se3 (C2/m)", "r²SCAN+rVV10": -1.09, "HSE06": -0.98, "rev-vdW-DF2": -1.09}, {"member": "InSe (R3m)", "r²SCAN+rVV10": -0.93, "HSE06": -0.75, "rev-vdW-DF2": -1.11}, {"member": "MoSe2 (P6_3/mmc)", "r²SCAN+rVV10": -1.39, "HSE06": -1.02, "rev-vdW-DF2": -1.44}, {"member": "GeSe (Pnma)", "r²SCAN+rVV10": -1.22, "HSE06": -1.07, "rev-vdW-DF2": -1.3}, {"member": "CdSe (P6_3mc)", "r²SCAN+rVV10": -0.39, "HSE06": -0.08, "rev-vdW-DF2": -0.72}, {"member": "Ge4Se3S (P-1)", "r²SCAN+rVV10": -1.3, "HSE06": -1.15, "rev-vdW-DF2": -1.35}, {"member": "Sb2Se3 (Pnma)", "r²SCAN+rVV10": -1.13, "HSE06": -1.06, "rev-vdW-DF2": -1.14}, {"member": "WSe2 (P6_3/mmc)", "r²SCAN+rVV10": -1.6, "HSE06": -1.28, "rev-vdW-DF2": -1.65}, {"member": "Ge4SeS3 (P-1)", "r²SCAN+rVV10": -1.43, "HSE06": -1.27, "rev-vdW-DF2": -1.51}, {"member": "As2Se3 (P2_1/c)", "note": "It has no larger supercell.", "r²SCAN+rVV10": -1.5, "HSE06": -1.42, "rev-vdW-DF2": -1.5}, {"member": "GeSe2 (I-42d)", "r²SCAN+rVV10": -1.65, "HSE06": -1.62, "rev-vdW-DF2": -1.63}, {"member": "GeAsSe (Pnna)", "r²SCAN+rVV10": -1.53, "HSE06": -1.49, "rev-vdW-DF2": -1.61}, {"member": "ZnSe (F-43m)", "r²SCAN": -0.47, "HSE06": -0.39, "rev-vdW-DF2": -0.9}, {"member": "MgZn7Se8 (F-43m)", "r²SCAN": -0.98, "HSE06": -0.88, "rev-vdW-DF2": -1.39}, {"member": "MgZn3Se4 (P-43m)", "r²SCAN": -0.82, "HSE06": -0.71, "rev-vdW-DF2": -1.28}, {"member": "Zn4SeS3 (P-43m)", "r²SCAN": -0.85, "HSE06": -0.8, "rev-vdW-DF2": -1.24}, {"member": "MgZnSe2 (P-4m2)", "r²SCAN+rVV10": -1.21, "HSE06": -1.08, "rev-vdW-DF2": -1.67}], "agreement": {"margin": 0.1, "all methods": {"on_each_member's_sign": {"agree": 17, "disagree": 0, "too_close_to_tell": 2}, "on_each_pair's_order": {"agree": 121, "disagree": 8, "too_close_to_tell": 42}}, "rev-vdW-DF2 against HSE06": {"on_each_member's_sign": {"agree": 17, "disagree": 0, "too_close_to_tell": 2}, "on_each_pair's_order": {"agree": 121, "disagree": 7, "too_close_to_tell": 43}, "mean_difference": -0.323, "mean_absolute_difference_as_percent_of_the_mean_size": 34.9, "mean_absolute_difference_in_changes_between_members_as_percent_of_their_mean_size": 44.9}, "r²SCAN+rVV10 against HSE06": {"on_each_member's_sign": {"agree": 13, "disagree": 0, "too_close_to_tell": 2}, "on_each_pair's_order": {"agree": 82, "disagree": 0, "too_close_to_tell": 23}, "mean_difference": -0.163, "mean_absolute_difference_as_percent_of_the_mean_size": 16.6, "mean_absolute_difference_in_changes_between_members_as_percent_of_their_mean_size": 21.7}, "r²SCAN against HSE06": {"on_each_member's_sign": {"agree": 4, "disagree": 0}, "on_each_pair's_order": {"agree": 4, "disagree": 0, "too_close_to_tell": 2}, "mean_difference": -0.085, "mean_absolute_difference_as_percent_of_the_mean_size": 12.2, "mean_absolute_difference_in_changes_between_members_as_percent_of_their_mean_size": 12.8}}}]}